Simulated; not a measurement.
{"formula": "YSc2HfS6", "space_group": "R3", "property": "orbital make-up of the electronic states", "method": {"name": "r²SCAN, with Löwdin's projections of the states", "program": "our DFT code", "known_error": "In our tests on 61 crystals, our DFT code and VASP agreed within 0.05 eV on a centre and 1 point on a share nine times in ten, but another choice of orbitals often changes a share by 10 to 60% of itself, and typically moves a centre by 0.1 eV, or by 0.3 for an early metal's d and 0.7 for a metal's p."}, "notes": ["Our DFT code projects the states on free atoms' orbitals, made orthogonal by Löwdin's method, and our own script averages over energy, so counts and shares are approximate.", "A shell's centre is the mean energy of the middle 80% of its filled states, over all its element's atoms, and its marks are the means around their 10% and 90% points. Its count includes its share of the bonds, so a formally empty shell has one too.", "Energies are from the Fermi level, and states are counted down to −17 eV. A shell may have gaps between its marks, so its centre is a mean and needn't be a level. Weight in a distant band can pull a mark far out, and the centre too.", "Densities of states are of both spins, and are converged to about 5%, except beside narrow peaks and in dips. Those at the Fermi level are averaged over about 0.1 eV, so beside a steep edge they take in its tail.", "The rest of the states lies in shells that aren't named, such as most elements' outer s, or in no orbital, as between the atoms. Most metals' empty p shells aren't projected on, so their neighbours' counts and shares take in part of that weight.", "The d shells of Y and Sc are wide enough to take in part of the neighbours' states, so their weight in the filled states and at the Fermi level can be too high.", "These states are calculated without spin–orbit coupling, which would split Hf 5d."], "caution": "The crystal's structure or ground state is in some doubt; see the notes after the results.", "structure": {"cell": {"a": 6.532, "c": 17.925}, "sites": [["Y", "3a", 0, 0, 0], ["Sc", "3a", 0, 0, 0.1922], ["Sc", "3a", 0, 0, 0.6942], ["Hf", "3a", 0, 0, 0.5064], ["S", "9b", 0.0032, 0.3204, 0.1017], ["S", "9b", 0.0414, 0.687, 0.2651]], "relaxed_in": "r²SCAN", "starting_structure": "a calculated one from the Alexandria database"}, "values": {"filled_shells": {"Y 4d": {"electrons_per_atom": 1.8, "centre_eV": null, "lower_mark_eV": null, "upper_mark_eV": -2.0}, "Sc 3d": {"electrons_per_atom": 1.6, "centre_eV": null, "lower_mark_eV": null, "upper_mark_eV": -0.7}, "Hf 5d": {"electrons_per_atom": 2.6, "centre_eV": null, "lower_mark_eV": null, "upper_mark_eV": -1.5}, "S 3p": {"electrons_per_atom": 4.8, "centre_eV": -4.34, "lower_mark_eV": -5.9, "upper_mark_eV": -2.9}}, "states_at_the_fermi_level_per_eV_per_atom": 0.49, "mean_states_per_eV_per_atom_in_ranges_from_the_fermi_level": {"−1.5 to 0 eV": 0.068, "−0.3 to 0 eV": 0.34, "0 to 0.3 eV": 0.61, "0 to 1.5 eV": 0.85}, "shares_at_the_fermi_level_percent": {"Sc 3d": 46, "Hf 5d": 26, "Y 4d": 15, "S 3p": 7, "the rest": 6}, "states_at_the_fermi_level_per_eV_per_atom_of_its_element": {"Y 4d": 0.72, "Sc 3d": 1.14, "Hf 5d": 1.26, "S 3p": 0.059}}, "ground_state": {"method": "r²SCAN", "program": "our DFT code", "energy_above_hull_meV_per_atom": 83, "magnetic_order": "ferromagnetic", "kind_of_order_is_decided_in_this_method": false}, "notes_on_the_results": {"notes": ["Part of Y 4d lies far down, among the s bands, which pull its lower mark down to −14.0 eV, and can pull its centre too, which comes out at −5.55 eV, so neither is given as a value.", "Part of Sc 3d lies far down, among the s bands, which pull its lower mark down to −10.4 eV, and can pull its centre too, which comes out at −4.31 eV, so neither is given as a value.", "Part of Hf 5d lies far down, among the s bands, which pull its lower mark down to −12.8 eV, and can pull its centre too, which comes out at −5.43 eV, so neither is given as a value.", "Within 1.5 eV of the Fermi level the density of states, per eV and atom and averaged over about 0.1 eV, is highest (1.15) at +1.45 eV. Unaveraged, it is under 0.002, as in a gap or a very light band, from about −2.33 to −0.33 eV.", "The remaining notes are on the crystal's structure and ground state.", "The magnetic order is undecided, since the lowest states are too close to rank with confidence. DFT often gives a metal weak moments that the real one lacks, so this one's may not be real."]}, "run_times": {"this_property": ["Our DFT code, r²SCAN single point with density of states (10 atoms, 7×7×7 k-mesh, 12×12×12 k-mesh for the density of states, spin-polarised): 2.5 min on 16 vCPUs (Intel Xeon)."]}}